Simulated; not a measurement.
{"step": "HCN* → CN* + H*", "face": "CoSi₂(110)", "about": "Part of a network of reactions for the thermal atomic layer deposition of CoSi2 on itself. The slab was cut from the crystal at rev-vdW-DF2's lattice (a = 5.349 Å), and is 7.6 Å thick, with its lowest 60% of atoms held and Co and Si outermost. In rev-vdW-DF2 its surface energy is 16% above that of the lowest face that was tried, (111), at chemical potentials midway between those of the film's equilibria with its two neighbouring solids. In rev-vdW-DF2's tests of this slab with Cl, CO and an adatom, a finer k-mesh than the energies' moved an energy of adsorption by up to 0.03 eV (1.8%), a wider cell (where the site was the same) by 0.02 eV (1.3%), and more held layers by 0.03 eV (1.8%), where the percentages are of those energies' mean size.", "method": "Plane-wave PAW DFT in our DFT code. rev-vdW-DF2 made the structures and vibrations, from starts that learned potentials proposed, and r²SCAN+rVV10, optB88-vdW and RPBE are single points on those structures. optB88-vdW is close kin to rev-vdW-DF2, so their agreement shows little, and RPBE has no dispersion, so it binds large fragments too weakly. A star marks what is adsorbed. Each fragment is alone in its cell on a clean face, where a film that grows is crowded and rough. Energies are electronic, with no zero-point energy unless they say so. The slab is Co30Si60, with its lowest 54 atoms held, in a cell of 1.21 nm² by 22.5 Å, with a dipole correction. Its k-mesh is 2×2 shifted for structures and 3×3 shifted for energies, which are extrapolated from a Gaussian smearing of 0.2 eV. Each energy had a search for lower electronic states. rev-vdW-DF2's also tested for a magnet, and the other methods have spin only where it found one. Wavenumbers are with the slab held still, so by the reduced mass the stretch of a bond to one of its atoms is too low, by up to about half where that atom is much the lighter. Reactants and products are each at their lowest found, and apart, from runs that aren't among those timed here. Free molecules and solids were relaxed in rev-vdW-DF2 too, in cells and meshes of their own, and each method has one cutoff for them and the slab. Atoms count as bonded within 1.22 times the sum of their covalent radii plus 0.1 Å, and hollows of different stacking aren't told apart.", "search": "The learned potential PET-MAD began 18 scans and 40 guesses with the bonds half made, and refined the lowest, which it also tried at 24 other places. Another learned potential climbed from 32 copies of the lowest tops. DFT tried 2 of the lowest paths, and a lower one may exist. Moves between sites and conformers are taken to be faster than the step. One calculator jumped between all these structures, which is the likely cause of any warning on its trajectory's energy.", "known_errors": ["Against 15 barriers of small molecules on Ru, Rh, Ir and NiAl, derived from measurements (three are those of functionals that match molecular beams, one of them RPBE), the mean absolute error was 0.41 eV (46% of the mean size) in rev-vdW-DF2, 0.50 (55%) in r²SCAN+rVV10, 0.35 (39%) in optB88-vdW and 0.16 (18%) in RPBE. On average rev-vdW-DF2 put the 7 from the gas 0.56 eV (77%) too low, the 5 splittings on the surface 0.29 eV (31%) too low and the 3 recombinations 0.28 eV (22%) too high. In rev-vdW-DF2, 29 differences between them of over 0.2 eV (0.87 on average) were 58% off, and 86% had the right sign. So rev-vdW-DF2 missed our pass mark (0.2 eV and 25%, with differences under 50% off and 85% right in sign). RPBE met it. Trends between faces are barely tested. No measured case had a halogen, a precursor or a large ligand, or was on Mo or a silicide.", "A random 162 steps were searched again on PET-MAD alone, about three times as hard and from another seed. In rev-vdW-DF2 its top was over 0.1 eV lower (about 14% of a typical barrier) in 24, and that much higher in 11. Only 10 of the lower ones were converged saddles that lead to the products, and those were at most 0.5 eV lower.", "As a test of the program alone, VASP made r²SCAN+rVV10 single points on the same structures for 1099 steps of smaller fragments without spin. Its barriers differed from our DFT code's by a mean 0.004 eV (0.6% of their mean size), and by at most 0.03."], "outcome": "The top is a saddle that was converged on DFT's forces, with a negative curvature along its mode. DFT relaxations from its two sides gave the structures before and after it. Those could stop at 0.05 eV/Å, so either may be a shelf and no true minimum.", "top_above_the_reactants_eV": {"rev-vdW-DF2": 0.89, "r²SCAN+rVV10": 1.09, "optB88-vdW": 0.9, "RPBE": 0.96, "range": "0.20 eV, 21% of their mean size (0.20 eV without RPBE)"}, "top_above_the_free_molecule_eV": {"rev-vdW-DF2": -0.57, "r²SCAN+rVV10": -0.66, "optB88-vdW": -0.48, "RPBE": 0.18, "range": "0.84 eV, 178% of their mean size (0.18 eV without RPBE)", "signs": "differ, but only by RPBE's"}, "reaction_energy_eV": {"rev-vdW-DF2": 0.37, "r²SCAN+rVV10": 0.22, "optB88-vdW": 0.38, "RPBE": 0.41, "range": "0.19 eV, 55% of their mean size (0.16 eV without RPBE)", "signs": "agree"}, "rates": {"about": "By transition-state theory, at kT/h over the highest in free energy of the top and the two sides, with no tunnelling, diffusion or count of equivalent paths. Where two fragments meet, a constant is per site, and is to be multiplied by both coverages. The adsorbate's atoms vibrate harmonically on a rigid slab, with imaginary modes and those under 50 cm⁻¹ raised to that, which understates the entropy of what is loosely bound.", "°C": [200, 300, 400], "forward": {"rev-vdW-DF2_zero_point_change_to_the_top_eV": -0.15, "rev-vdW-DF2_prefactor_over_the_top_at_300_°C_per_s": "8.2e+12", "log10_rate_constant_per_s": {"rev-vdW-DF2": [4.9, 6.4, 7.4], "r²SCAN+rVV10": [2.8, 4.6, 5.9], "optB88-vdW": [4.8, 6.2, 7.3], "RPBE": [4.1, 5.7, 6.8], "range": [2.1, 1.8, 1.5], "range_without_RPBE": [2.1, 1.8, 1.5]}}, "backward": {"rev-vdW-DF2_zero_point_change_to_the_top_eV": -0.03, "rev-vdW-DF2_prefactor_over_the_top_at_300_°C_per_s": "4.3e+12", "log10_rate_constant_per_s": {"rev-vdW-DF2": [7.4, 8.3, 9.0], "r²SCAN+rVV10": [3.7, 5.3, 6.4], "optB88-vdW": [7.4, 8.3, 9.0], "RPBE": [7.1, 8.1, 8.8], "range": [3.7, 3.0, 2.6], "range_without_RPBE": [3.7, 3.0, 2.6]}}, "from_the_gas": {"about": "Of an ideal gas that is trapped at every collision, and then either leaves or takes this step, on 15 sites a nm².", "collisions_per_site_and_s_at_10_Pa": [16000.0, 14000.0, 13000.0], "log10_chance_per_collision": {"rev-vdW-DF2": [0.0, 0.0, -0.1], "r²SCAN+rVV10": [0.0, 0.0, 0.0], "optB88-vdW": [0.0, -0.1, -0.2], "RPBE": [-5.3, -5.0, -4.8], "range": [5.3, 5.0, 4.8], "range_without_RPBE": [0.0, 0.1, 0.2]}}}, "in_rev-vdW-DF2": {"apart": {"HCN*": "C to 1 Co and 1 Si; N to 1 Co and 1 Si", "CN*": "C to 1 Co and 1 Si; N to 1 Co and 1 Si", "H*": "H to 1 Co and 1 Si"}, "along_the_path": {"before": {"eV_against_the_top_on_the_structures_mesh": -0.67, "parting_C1–H2_Å": 1.11, "bonded": "C to 1 Co and 2 Si; N to 2 Si"}, "top": {"eV_against_the_top_on_the_structures_mesh": 0.0, "parting_C1–H2_Å": 1.75, "bonded": "C to 1 Co and 2 Si; H to 1 Co; N to 2 Si"}, "after": {"eV_against_the_top_on_the_structures_mesh": -0.37, "parting_C1–H2_Å": 2.86, "bonded": "C to 1 Co and 2 Si; H to 1 Co and 1 Si; N to 2 Si"}}, "at_the_top": {"bonds_to_the_slab_Å": {"C1–Co(s)": [1.88], "C1–Si(s)": [1.95, 2.33], "H2–Co(s)": [1.53], "N3–Si(s)": [1.87, 1.92]}, "own_bonds_Å": {"C1–N3": 1.31}, "bader_charge_e": -1.89, "bader_charges_e": {"C1": -0.15, "H2": -0.08, "N3": -1.67}, "work_function_eV": {"clean": 5.09, "with_it": 5.07}, "d_band_centre_of_the_bonded_atoms_when_clean_eV": -1.17, "largest_move_of_a_slab_atom_Å": 0.38, "wavenumbers_cm-1": "663i 310 375 460 467 526 555 1280 1796", "structure_Å": "C1 0.00 0.00 0.92; H2 1.58 0.35 1.60; N3 -0.32 -1.27 1.02; Co(s) 1.60 0.53 0.08; Si(s) 1.07 -1.79 -0.13; Si(s) -0.66 1.70 0.21; Si(s) -1.61 -2.36 0.11"}}, "notes": ["No barrier was sought between the gas and its adsorbed state."], "run_times": ["a search for a fragment's poses with the learned potential PET-MAD (93 atoms): 218 s on 16 vCPUs (AMD EPYC).", "a search for a step's saddles with the learned potential PET-MAD (93 atoms): 1,462 s on 16 vCPUs (Intel Xeon).", "rev-vdW-DF2 search for a saddle and its ends in our DFT code, with the learned potential PET-MAD choosing the steps (93 atoms): 1,193 s on 16 vCPUs (Intel Xeon).", "rev-vdW-DF2 relaxation of a slab in our DFT code (90 atoms): 25 s on 16 vCPUs (AMD EPYC).", "rev-vdW-DF2 single point on a slab in our DFT code, with a search for lower electronic states, 3 runs (90 to 93 atoms): 28 to 750 s each on 16 vCPUs (AMD EPYC, Intel Xeon).", "r²SCAN+rVV10 single point on a slab in our DFT code, with a search for lower electronic states, 2 runs (90 to 93 atoms): 234 to 902 s each on 16 vCPUs (Intel Xeon).", "optB88-vdW single point on a slab in our DFT code, with a search for lower electronic states, 2 runs (90 to 93 atoms): 46 to 59 s each on 16 vCPUs (AMD EPYC, Intel Xeon).", "RPBE single point on a slab in our DFT code, with a search for lower electronic states, 2 runs (90 to 93 atoms): 50 to 235 s each on 16 vCPUs (Intel Xeon).", "searches for saddles and their ends with a learned potential, and not DFT (93 atoms): 17 s on one shared H100.", "rev-vdW-DF2 force constants of an adsorbate by finite differences in our DFT code (93 atoms): 200 s on 16 vCPUs (AMD EPYC)."]}